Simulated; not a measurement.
{"formula": "ZrFeP", "space_group": "Pnma", "property": "core-level shift in X-ray photoemission", "of": {"line": "Fe 2p", "reference": "LaFePO, in space group 129"}, "method": {"name": "r²SCAN without spin–orbit coupling, with a core electron lifted to the Fermi level on one atom in a supercell of 48 atoms, and the valence electrons relaxed (ΔSCF). Our own script subtracts the reference crystal's result", "program": "VASP 6.6.1", "known_error": "Our only tests on magnets were ten lines of Fe, Co, Ni, NiO, Co₃Sn₂S₂, CuBi₂O₄ and VN (to which r²SCAN gives moments), of which divalent Cu's lay 1.5 eV below the measured one, and the others from 0.7 below to 0.4 above, while in ionic oxides without moments most lines were about 1 eV too high."}, "notes": ["A positive shift is a higher binding energy than the reference's. The initial-state part is from the level's depth in the ground state, and the screening part is positive where the hole is screened less well than in the reference. Satellites, vibrations and surfaces are left out.", "The level's depth is from the crystal's own cell, and the screening part from two runs of the supercell with the same settings, with the hole and without. There the hole's atom is a species of its own, and the others may have softer PAW files.", "The reference was calculated at its structure as relaxed in r²SCAN.", "The remaining notes are on the crystal's structure and ground state.", "r²SCAN puts the magnetic metals Cr, Fe and Co too low in energy beside many of their compounds, so one that has been made can seem unstable, most of all where that element is among its competing phases.", "r²SCAN can give a metal moments that are too large, or that the real one lacks, and can choose the wrong order."], "caution": "Some of these results are doubtful; see the notes after them.", "values": {"binding_energy_from_the_fermi_level_eV": 707.26, "binding_energy_shift_eV": 0.46, "initial_state_part_eV": 0.5, "screening_part_eV": -0.04, "counted_from": "the Fermi level", "reference_counted_from": "the Fermi level"}, "structure": {"cell": {"a": 6.412, "b": 3.598, "c": 7.571}, "sites": [["Zr", "4c", 0.0304, 0.25, 0.173], ["Fe", "4c", 0.1326, 0.25, 0.5625], ["P", "4c", 0.2699, 0.25, 0.8754]], "relaxed_in": "r²SCAN", "starting_structure": "a calculated one from the Materials Project"}, "ground_state": {"method": "r²SCAN", "program": "our DFT code", "energy_above_hull_meV_per_atom": 22, "magnetic_order": "antiferromagnetic"}, "notes_on_the_results": {"notes": ["The spins were started in the crystal's antiferromagnetic order. The reference, LaFePO, is calculated with no moments allowed, so any shift includes what the moments themselves do. The calculated moment on Fe, if it is real, would split the line into a multiplet. That is left out, since the level is averaged over both spins, so a spectrum's tallest peak may lie elsewhere. The hole changes its atom's valence moment from 2.3 to 0.6 μB. A real line then has satellites, and this is the energy of its best screened part."]}, "run_times": {"this_property": ["VASP, r²SCAN ground state with its core levels, 2 runs: 13 min (8 atoms, 648 k-points) and 15 min (12 atoms, 500 k-points, spin-polarised) on 16 vCPUs (AMD EPYC).", "VASP, r²SCAN ΔSCF core-level binding energy from a ground state and a core-hole run, 2 runs: 51 min (48 atoms, 45 k-points, spin-polarised) and 51 min (64 atoms, 3×3×3 k-mesh) on 16 vCPUs.", "Together these used 35 vCPU-hours.", "Its runs, timed or not, include those on its reference."]}}